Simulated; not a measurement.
{"formula": "CaNi4Si2", "space_group": "P4_2/mnm", "property": "relaxed structure and formation energy", "method": {"name": "r²SCAN", "program": "dft", "known_error": "On alloys and other crystals with few anions or none in our tests, it missed measured formation enthalpies by 0.05 eV per atom and volumes by 1.5% on average. Its competing phases and elements may have used any of our builds. Put on one zero, their energies agreed within 0.13 meV per atom in nine of ten, but about one magnetic run in fifty ended in another state."}, "notes": ["A learned potential took the relaxation's first steps, and DFT finished it. No distortion of lower symmetry was looked for, except any that an order of spins or orbitals brings, so the crystal may be unstable against one.", "The hull is built from a list of measured and predicted phases of these elements, in the same method. Most of those were relaxed by a learned potential and then loosely by DFT, which in a few left the potential's cell as it was.", "In our tests the cohesive energies of 22 transition metals missed by 0.4 eV per atom on average, and a compound carries its elements' errors in proportion.", "The states at the Fermi level are averaged over about 0.1 eV.", "The formation energy is relative to fcc Ca, ferromagnetic fcc Ni and diamond Si."], "values": {"formation_energy_eV_per_atom": -0.512, "energy_above_hull_meV_per_atom": 41, "cohesive_energy_eV_per_atom": 4.8, "band_gap_eV": 0.0, "states_at_fermi_level_per_eV_per_atom": 0.51, "unenhanced_sommerfeld_coefficient_mJ_per_K2_per_mol_of_atoms": 1.2, "density_g_per_cm3": 5.95, "volume_Å3_per_atom": 13.19, "magnetic_order": "none", "dimensions_of_bonding": 3, "is_polar": false, "nearest_neighbours_Å": {"Ni–Si": 2.31, "Ca–Si": 2.78}, "neighbours": {"Ca": "6 Si (2 at 2.78 and 4 at 2.91 Å) and 12 Ni (8 at 3.09 and 4 at 3.20 Å)", "Ni": "3 Si (2 at 2.31 and 1 at 2.36 Å), 6 Ni (4 at 2.56, 1 at 2.58 and 1 at 2.60 Å) and 3 Ca (2 at 3.09 and 1 at 3.20 Å)", "Si": "6 Ni (4 at 2.31 and 2 at 2.36 Å) and 3 Ca (1 at 2.78 and 2 at 2.91 Å)"}, "shortest_distances_of_other_pairs_Å": {"Ca–Ca": 3.6, "Si–Si": 3.6}, "lowest_mixture_of_other_formulas": [{"formula": "Ca2Ni7Si3", "space_group": "Cm", "share_of_atoms": 0.571, "formation_energy_eV_per_atom": -0.518, "structure_is_from": "our own calculations"}, {"formula": "CaNi5Si3", "space_group": "Cmcm", "share_of_atoms": 0.429, "formation_energy_eV_per_atom": -0.601, "structure_is_from": "Alexandria"}], "energy_above_that_mixture_meV_per_atom": 41}, "structure": {"cell": {"a": 7.163, "c": 3.6}, "sites": [["Ca", "2a", 0, 0, 0], ["Ni", "8i", 0.16, 0.583, 0], ["Si", "4f", 0.2745, 0.2745, 0]], "relaxed_in": "r²SCAN", "before_relaxation": {"source": "a calculated one from the Alexandria database", "space_group": "P4_2/mnm", "cell": {"a": 7.223, "c": 3.635}, "sites": [["Ca", "2a", 0, 0, 0], ["Ni", "8i", 0.1608, 0.5833, 0], ["Si", "4f", 0.2751, 0.2751, 0]]}}, "notes_on_the_results": {"notes": ["Another structure of this formula, one built by analogy with a form of CaNi₄Sn₂, in space group I4/mcm, lies 1 meV per atom above the crystal, which counts as a tie, and has nearly the same volume.", "The relaxed crystal is itself among the listed phases, one from Alexandria.", "No lower state came from starting with parallel or opposed spins."]}, "run_times": {"relaxation_and_ground_state": ["The learned potential PET-OMat, first guess at the structure, which DFT may not use (14 atoms): 9 s on 4 vCPUs (AMD EPYC).", "r²SCAN single point, 12 runs (14 atoms): from 10 s (192 k-points, light settings) to 39 s (180 k-points, spin-polarised, light settings) on 4 vCPUs (AMD EPYC), summing to 4.4 min.", "r²SCAN single point (28 atoms, 96 k-points, spin-polarised, light settings): 19 s on 16 vCPUs (AMD EPYC).", "r²SCAN relaxation (14 atoms, 216 k-points, 6 steps): 13 s on 16 vCPUs (AMD EPYC).", "r²SCAN single point with band energies (14 atoms, 224 k-points, bands at 138 k-points): 13 s on 16 vCPUs (AMD EPYC).", "Together these used 30 vCPU-minutes."]}}